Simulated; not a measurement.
{"step": "CH2C(O)CHC(O)O* → CHC(O)CHC(O)O* + H*", "face": "Rh(100)", "about": "Part of a network of reactions for the thermal atomic layer deposition of Rh on itself. The slab was cut from the crystal at rev-vdW-DF2's lattice (a = 3.811 Å), and is 7.6 Å thick, with its lowest 60% of atoms held. In rev-vdW-DF2 its surface energy is 14% above that of the lowest face that was tried, (111). In rev-vdW-DF2's tests of this slab with Cl, CO and an adatom, a finer k-mesh than the energies' moved an energy of adsorption by up to 0.01 eV (0.6%), a wider cell (where the site was the same) by 0.007 eV (0.4%), and more held layers by 0.02 eV (1.1%), where the percentages are of those energies' mean size.", "method": "Plane-wave PAW DFT in our DFT code. rev-vdW-DF2 made the structures and vibrations, from starts that learned potentials proposed, and r²SCAN+rVV10, optB88-vdW and RPBE are single points on those structures. optB88-vdW is close kin to rev-vdW-DF2, so their agreement shows little, and RPBE has no dispersion, so it binds large fragments too weakly. A star marks what is adsorbed. Each fragment is alone in its cell on a clean face, where a film that grows is crowded and rough. Energies are electronic, with no zero-point energy unless they say so. The slab is Rh80, with its lowest 48 atoms held, in a cell of 1.16 nm² by 25 Å, with a dipole correction. Its k-mesh is 2×2 shifted for structures and 3×3 for energies, which are extrapolated from a Gaussian smearing of 0.2 eV. Each energy had a search for lower electronic states. rev-vdW-DF2's also tested for a magnet, and the other methods have spin only where it found one. Wavenumbers are with the slab held still, so by the reduced mass the stretch of a bond to one of its atoms is too low, by up to about half where that atom is much the lighter. Reactants and products are each at their lowest found, and apart, from runs that aren't among those timed here. Atoms count as bonded within 1.22 times the sum of their covalent radii plus 0.1 Å, and hollows of different stacking aren't told apart.", "search": "The learned potential PET-MAD began 18 scans and 40 guesses with the bonds half made, and refined the lowest, which it also tried at 24 other places. Another learned potential climbed from 32 copies of the lowest tops. DFT tried 1 of the lowest paths, and a lower one may exist. Moves between sites and conformers are taken to be faster than the step. One calculator jumped between all these structures, which is the likely cause of any warning on its trajectory's energy.", "known_errors": ["Against 15 barriers of small molecules on Ru, Rh, Ir and NiAl, derived from measurements (three are those of functionals that match molecular beams, one of them RPBE), the mean absolute error was 0.41 eV (46% of the mean size) in rev-vdW-DF2, 0.50 (55%) in r²SCAN+rVV10, 0.35 (39%) in optB88-vdW and 0.16 (18%) in RPBE. On average rev-vdW-DF2 put the 7 from the gas 0.56 eV (77%) too low, the 5 splittings on the surface 0.29 eV (31%) too low and the 3 recombinations 0.28 eV (22%) too high. In rev-vdW-DF2, 29 differences between them of over 0.2 eV (0.87 on average) were 58% off, and 86% had the right sign. So rev-vdW-DF2 missed our pass mark (0.2 eV and 25%, with differences under 50% off and 85% right in sign). RPBE met it. Trends between faces are barely tested. No measured case had a halogen, a precursor or a large ligand, or was on Mo or a silicide.", "A random 162 steps were searched again on PET-MAD alone, about three times as hard and from another seed. In rev-vdW-DF2 its top was over 0.1 eV lower (about 14% of a typical barrier) in 24, and that much higher in 11. Only 10 of the lower ones were converged saddles that lead to the products, and those were at most 0.5 eV lower.", "As a test of the program alone, VASP made r²SCAN+rVV10 single points on the same structures for 1099 steps of smaller fragments without spin. Its barriers differed from our DFT code's by a mean 0.004 eV (0.6% of their mean size), and by at most 0.03."], "outcome": "The top is a saddle that was converged on DFT's forces, with a negative curvature along its mode. DFT relaxations from its two sides gave the structures before and after it. Those could stop at 0.05 eV/Å, so either may be a shelf and no true minimum.", "top_above_the_reactants_eV": {"rev-vdW-DF2": 0.79, "r²SCAN+rVV10": 0.83, "optB88-vdW": 0.88, "RPBE": 0.8, "range": "0.09 eV, 11% of their mean size (0.09 eV without RPBE)"}, "reaction_energy_eV": {"rev-vdW-DF2": 0.27, "r²SCAN+rVV10": 0.27, "optB88-vdW": 0.35, "RPBE": 0.28, "range": "0.08 eV, 27% of their mean size (0.08 eV without RPBE)", "signs": "agree"}, "rates": {"about": "By transition-state theory, at kT/h over the highest in free energy of the top and the two sides, with no tunnelling, diffusion or count of equivalent paths. Where two fragments meet, a constant is per site, and is to be multiplied by both coverages. The adsorbate's atoms vibrate harmonically on a rigid slab, with imaginary modes and those under 50 cm⁻¹ raised to that, which understates the entropy of what is loosely bound.", "°C": [200, 300, 400], "forward": {"rev-vdW-DF2_zero_point_change_to_the_top_eV": -0.16, "rev-vdW-DF2_prefactor_over_the_top_at_300_°C_per_s": "8.4e+12", "log10_rate_constant_per_s": {"rev-vdW-DF2": [6.1, 7.4, 8.2], "r²SCAN+rVV10": [5.7, 7.1, 8.0], "optB88-vdW": [5.2, 6.6, 7.6], "RPBE": [6.1, 7.3, 8.2], "range": [0.9, 0.8, 0.6], "range_without_RPBE": [0.9, 0.8, 0.6]}}, "backward": {"rev-vdW-DF2_zero_point_change_to_the_top_eV": 0.01, "rev-vdW-DF2_prefactor_over_the_top_at_300_°C_per_s": "6.6e+12", "log10_rate_constant_per_s": {"rev-vdW-DF2": [7.2, 8.2, 8.9], "r²SCAN+rVV10": [6.7, 7.8, 8.6], "optB88-vdW": [7.1, 8.1, 8.8], "RPBE": [7.1, 8.2, 8.9], "range": [0.5, 0.4, 0.3], "range_without_RPBE": [0.5, 0.4, 0.3]}}}, "in_rev-vdW-DF2": {"apart": {"CH2C(O)CHC(O)O*": "C to 1 Rh (×2); O to 2 Rh (×2); O to 1 Rh", "CHC(O)CHC(O)O*": "C to 2 Rh (×2); O to 1 Rh (×2); C to 1 Rh; O to 2 Rh", "H*": "H to 2 Rh"}, "along_the_path": {"before": {"eV_against_the_top_on_the_structures_mesh": -0.35, "parting_C1–H2_Å": 1.14, "bonded": "C to 2 Rh; H to 1 Rh; C to 1 Rh (×2); O to 1 Rh (×2); O to 2 Rh"}, "top": {"eV_against_the_top_on_the_structures_mesh": 0.0, "parting_C1–H2_Å": 1.61, "bonded": "C to 2 Rh; H to 1 Rh; C to 1 Rh (×2); O to 1 Rh (×2); O to 2 Rh"}, "after": {"eV_against_the_top_on_the_structures_mesh": -0.55, "parting_C1–H2_Å": 2.71, "bonded": "C to 2 Rh (×2); H to 2 Rh; O to 1 Rh (×2); C to 1 Rh; O to 2 Rh"}}, "at_the_top": {"bonds_to_the_slab_Å": {"C1–Rh(s)": [2.06, 2.06], "H2–Rh(s)": [1.62], "C4–Rh(s)": [2.47], "O5–Rh(s)": [2.08], "C6–Rh(s)": [2.14], "O9–Rh(s)": [2.11], "O10–Rh(s)": [2.16, 2.16]}, "own_bonds_Å": {"C1–C4": 1.5, "C4–O5": 1.31, "C4–C6": 1.45, "C6–C8": 1.46, "C8–O9": 1.28, "C8–O10": 1.34}, "bader_charge_e": -1.17, "bader_charges_e": {"C1": -0.2, "C4": 0.69, "O5": -1.02, "C6": -0.09, "C8": 1.35, "O9": -1.06, "O10": -1.03}, "work_function_eV": {"clean": 5.37, "with_it": 5.27}, "d_band_centre_of_the_bonded_atoms_when_clean_eV": -1.7, "largest_move_of_a_slab_atom_Å": 0.18, "wavenumbers_cm-1": "804i 126 146 198 270 298 304 322 378 416 428 446 522 607 624 638 693 810 833 891 901 1086 1177 1201 1232 1309 1369 1882 2958 3075", "structure_Å": "C1 0.00 0.00 1.64; H2 0.20 -1.59 1.73; H3 0.68 0.21 2.48; C4 -1.45 0.17 1.96; O5 -2.19 -0.89 2.13; C6 -2.04 1.48 2.16; H7 -3.00 1.52 2.68; C8 -1.35 2.76 1.98; O9 -1.99 3.86 2.13; O10 -0.05 2.80 1.67; Rh(s) 0.43 -1.35 0.14; Rh(s) 0.43 1.34 0.14; Rh(s) -2.37 1.42 0.05; Rh(s) -2.39 -1.30 0.10; Rh(s) -2.38 4.17 0.08; Rh(s) 0.43 4.16 0.05"}}, "run_times": ["a search for a fragment's poses with the learned potential PET-MAD (90 atoms): 1,053 s on 16 vCPUs (Intel Xeon).", "a search for a step's saddles with the learned potential PET-MAD (90 atoms): 772 s on 16 vCPUs (AMD EPYC).", "rev-vdW-DF2 search for a saddle and its ends in our DFT code, with the learned potential PET-MAD choosing the steps (90 atoms): 499 s on 16 vCPUs (AMD EPYC).", "rev-vdW-DF2 relaxation of a slab in our DFT code (80 atoms): 67 s on 16 vCPUs (Intel Xeon).", "rev-vdW-DF2 single point on a slab in our DFT code, with a search for lower electronic states, 3 runs (80 to 90 atoms): 36 to 927 s each on 16 vCPUs (AMD EPYC, Intel Xeon).", "r²SCAN+rVV10 single point on a slab in our DFT code, with a search for lower electronic states, 2 runs (80 to 90 atoms): 157 to 480 s each on 16 vCPUs (AMD EPYC, Intel Xeon).", "optB88-vdW single point on a slab in our DFT code, with a search for lower electronic states, 2 runs (80 to 90 atoms): 129 to 184 s each on 16 vCPUs (Intel Xeon).", "RPBE single point on a slab in our DFT code, with a search for lower electronic states, 2 runs (80 to 90 atoms): 52 to 153 s each on 16 vCPUs (AMD EPYC, Intel Xeon).", "searches for saddles and their ends with a learned potential, and not DFT (90 atoms): 15 s on one shared H100.", "rev-vdW-DF2 force constants of an adsorbate by finite differences in our DFT code, 2 runs (90 atoms): 669 to 1,265 s each on 16 vCPUs (AMD EPYC, Intel Xeon)."]}